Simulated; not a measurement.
{"formula": "Rb2SrNpTe4", "space_group": "P2/m", "property": "orbital make-up of the electronic states", "method": {"name": "r²SCAN+rVV10, with Löwdin's projections of the states", "program": "our DFT code", "known_error": "In our tests on 61 crystals, our DFT code and VASP agreed within 0.05 eV on a centre and 1 point on a share nine times in ten, but another choice of orbitals often changes a share by 10 to 60% of itself, and typically moves a centre by 0.1 eV, or by 0.3 for an early metal's d and 0.7 for a metal's p."}, "notes": ["Our DFT code projects the states on free atoms' orbitals, made orthogonal by Löwdin's method, and our own script averages over energy, so counts and shares are approximate.", "A shell's centre is the mean energy of the middle 80% of its filled states, over all its element's atoms, and its marks are the means around their 10% and 90% points. Its count includes its share of the bonds, so a formally empty shell has one too.", "Energies are from the valence-band top, and states are counted down to −12 eV, or −17 for Rb 4p, Np 6d, Te 5s and Te 5p. A shell may have gaps between its marks, so its centre is a mean and needn't be a level. Weight in a distant band can pull a mark far out, and the centre too.", "In reality the 5f states of Np are much changed by spin–orbit coupling and by correlation, which are left out, so their figures are only a rough guide.", "The shares of the highest filled and the lowest empty state are means over any states that are degenerate with them. Those within 0.3 eV can differ, since a flatter band nearby can outweigh that state.", "The rest of the states lies in shells that aren't named, such as most elements' outer s, or in no orbital, as between the atoms. Most metals' empty p shells aren't projected on, so their neighbours' counts and shares take in part of that weight.", "The empty d shell of Sr is projected on for the shares, and not for the counts.", "The d shells of Sr and Np are wide enough to take in part of the neighbours' states, so their weight in the filled states can be too high.", "These states are calculated without spin–orbit coupling, which would split Rb 4p and Te 5p.", "The remaining notes are on the crystal's structure and ground state.", "A partly filled 5f shell has several states in r²SCAN, and a calculation can end in one that is up to 0.1 eV per atom above the lowest, with another gap and another ranking of the magnetic orders.", "The ground state's moments on neptunium are the spins alone, without the orbital moments that spin–orbit coupling brings. The real moments on neptunium, and their order, may be quite different, or they may vanish.", "r²SCAN+rVV10 can choose the wrong magnetic order, or give one to a crystal that really has none."], "caution": "The crystal's structure or ground state is in some doubt; see the notes after the results.", "structure": {"cell": {"a": 8.182, "b": 4.633, "c": 8.732, "beta": 107.2}, "sites": [["Rb", "1a", 0, 0, 0], ["Rb", "1e", 0.5, 0.5, 0], ["Sr", "1f", 0, 0.5, 0.5], ["Np", "1g", 0.5, 0, 0.5], ["Te", "2m", 0.2588, 0, 0.7069], ["Te", "2n", 0.2823, 0.5, 0.2983]], "relaxed_in": "r²SCAN+rVV10", "starting_structure": "a calculated one from the Alexandria database"}, "values": {"filled_shells": {"Rb 4p": {"electrons_per_atom": 6.0, "centre_eV": -11.01, "lower_mark_eV": -11.4, "upper_mark_eV": -10.4}, "Np 6d": {"electrons_per_atom": 2.3, "centre_eV": null, "lower_mark_eV": null, "upper_mark_eV": -1.2}, "Np 5f": {"electrons_per_atom": 4.0, "centre_eV": -1.13, "lower_mark_eV": -1.7, "upper_mark_eV": -0.5}, "Te 5s": {"electrons_per_atom": 1.8, "centre_eV": -9.81, "lower_mark_eV": -10.5, "upper_mark_eV": -9.4}, "Te 5p": {"electrons_per_atom": 4.9, "centre_eV": -1.39, "lower_mark_eV": -2.4, "upper_mark_eV": -0.5}}, "shares_within_0.3_eV_of_the_valence_band_top_percent": {"Te 5p": 70, "Np 5f": 24, "Sr 4d": 3, "Np 6d": 1, "the rest": 2}, "shares_within_0.3_eV_of_the_conduction_band_bottom_percent": {"Np 5f": 77, "Te 5p": 18, "Np 6d": 2, "Sr 4d": 1, "the rest": 2}, "shares_of_the_highest_filled_state_percent": {"Te 5p": 63, "Np 5f": 35, "the rest": 1}, "shares_of_the_lowest_empty_state_percent": {"Np 5f": 77, "Te 5p": 19, "the rest": 4}}, "ground_state": {"method": "r²SCAN+rVV10", "program": "our DFT code", "energy_above_hull_meV_per_atom": 48, "magnetic_order": "antiferromagnetic"}, "notes_on_the_results": {"notes": ["Part of Np 6d lies far down, among the s bands, which pull its lower mark down to −9.8 eV, and can pull its centre too, which comes out at −2.76 eV, so neither is given as a value.", "The highest energy at which Rb 4p holds most of the states is −10.61 eV, and the next band begins 0.05 eV above that.", "The remaining notes are on the crystal's structure and ground state.", "In r²SCAN+rVV10, a gap as narrow as this crystal's is often half the real one, or less."]}, "run_times": {"this_property": ["Our DFT code, r²SCAN+rVV10 single point with density of states, 2 runs (16 atoms, 84 k-points, 336-point k-mesh for the density of states, spin-polarised): 3.2 to 3.6 min each on 16 vCPUs (Intel Xeon).", "Of these, the runs added for the analysis of the shells (methods run: r²SCAN+rVV10) used 58 vCPU-minutes.", "Of these, the runs added for the analysis of the band edges (methods run: r²SCAN+rVV10) used 51 vCPU-minutes.", "A calculation may also rest on runs that weren't added for it."]}}